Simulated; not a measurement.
{"series": "recombinative desorption, as the reaction changes (crystal: Si; face: (001)-2×1; cover of the other sites: none; site: facing atoms of two dimer rows; site's atoms: Ge and Ge)", "what_changes": "the reaction", "about": "These values are gathered from the members' own records, and the series may have further members that aren't given here. A pair of members is compared in the methods that have both. The methods disagree on it if two put it in opposite orders, each by more than any stated margin, and it's otherwise too close to tell if one is within that margin. Signs are counted likewise. A percentage is null where the mean size is within the margin. Agreement between methods doesn't show that they're right.", "quantities": [{"quantity": "the barrier from the lowest earlier minimum on the surface to the saddle, in eV", "methods_and_checks": ["Plane-wave PAW DFT on slabs in the DFT code, with no zero-point terms. A learned potential proposed the structures, r²SCAN+rVV10 converged them, and any other method is a single point on those. This sort of step missed our check against measurements. Against 6 measured barriers to the desorption of H₂ from Si, Ge and diamond, and of HCl and HBr from Ge, with zero-point terms added and the lowest of our mechanisms for each, r²SCAN+rVV10 was off by 0.33 eV on average (15% of their mean size), and too high in 4. On the same structures the error was 0.34 eV (15%) in HSE06-D3(BJ), 0.43 eV (19%) in rev-vdW-DF2, 0.49 eV (21%) in RPBE. Of 8 differences over 0.3 eV between those cases, r²SCAN+rVV10 had the right sign in 8, and was off by 0.63 eV (39%) on average. Most of the references rest on desorption peaks with an assumed prefactor, and are uncertain by about 15%. The largest misses, on diamond, are each for one mechanism. RPBE has no dispersion term, so can put a state that dispersion binds, as it does a large adsorbed molecule, far too high. The methods' agreement is therefore also counted without it."], "members": [{"member": "Br* + H* → HBr(g), at facing atoms of two dimer rows (Ge–Br and Ge–H)", "note": "The path rises with no saddle."}, {"member": "CH₃* + H* → CH₄(g), at facing atoms of two dimer rows (Ge–CH₃ and Ge–H)", "note": "Its own record lists a doubt. In one of its states a bare dimer is flat, and the methods disagree on what that costs.", "r²SCAN+rVV10": 2.21, "HSE06-D3(BJ)": 2.37, "rev-vdW-DF2": 1.97, "RPBE": 2.16}, {"member": "Cl* + H* → HCl(g), at facing atoms of two dimer rows (Ge–Cl and Ge–H)", "note": "Its own record lists a doubt.", "r²SCAN+rVV10": 1.5, "HSE06-D3(BJ)": 1.47, "rev-vdW-DF2": 1.02, "RPBE": 1.12}, {"member": "F* + H* → HF(g), at facing atoms of two dimer rows (Ge–F and Ge–H)", "note": "Its own record lists a doubt.", "r²SCAN+rVV10": 1.89, "HSE06-D3(BJ)": 1.91, "rev-vdW-DF2": 1.36, "RPBE": 1.49}, {"member": "H* + H* → H₂(g), at facing atoms of two dimer rows (Ge–H and Ge–H)", "note": "Its own record lists a doubt. In one of its states a bare dimer is flat, and the methods disagree on what that costs.", "r²SCAN+rVV10": 1.97, "HSE06-D3(BJ)": 2.03, "rev-vdW-DF2": 1.64, "RPBE": 1.72}, {"member": "I* + H* → HI(g), at facing atoms of two dimer rows (Ge–I and Ge–H)", "note": "The path rises with no saddle."}], "agreement": {"margin": 0.03, "all methods but RPBE": {"on_each_member's_sign": {"agree": 4, "disagree": 0}, "on_each_pair's_order": {"agree": 6, "disagree": 0}}, "all methods": {"on_each_member's_sign": {"agree": 4, "disagree": 0}, "on_each_pair's_order": {"agree": 6, "disagree": 0}}, "HSE06-D3(BJ) against r²SCAN+rVV10": {"on_each_member's_sign": {"agree": 4, "disagree": 0}, "on_each_pair's_order": {"agree": 6, "disagree": 0}, "mean_difference": 0.0525, "mean_absolute_difference_as_percent_of_the_mean_size": 3.6, "mean_absolute_difference_in_changes_between_members_as_percent_of_their_mean_size": 27.6}, "rev-vdW-DF2 against r²SCAN+rVV10": {"on_each_member's_sign": {"agree": 4, "disagree": 0}, "on_each_pair's_order": {"agree": 6, "disagree": 0}, "mean_difference": -0.395, "mean_absolute_difference_as_percent_of_the_mean_size": 20.9, "mean_absolute_difference_in_changes_between_members_as_percent_of_their_mean_size": 46.2}, "RPBE against r²SCAN+rVV10": {"on_each_member's_sign": {"agree": 4, "disagree": 0}, "on_each_pair's_order": {"agree": 6, "disagree": 0}, "mean_difference": -0.27, "mean_absolute_difference_as_percent_of_the_mean_size": 14.3, "mean_absolute_difference_in_changes_between_members_as_percent_of_their_mean_size": 53.4}}}, {"quantity": "the largest rise on the whole way from the reactants to the products, any desorption included, in eV", "methods_and_checks": ["Plane-wave PAW DFT on slabs in the DFT code, with no zero-point terms. A learned potential proposed the structures, r²SCAN+rVV10 converged them, and any other method is a single point on those. This sort of step missed our check against measurements. Against 6 measured barriers to the desorption of H₂ from Si, Ge and diamond, and of HCl and HBr from Ge, with zero-point terms added and the lowest of our mechanisms for each, r²SCAN+rVV10 was off by 0.33 eV on average (15% of their mean size), and too high in 4. On the same structures the error was 0.34 eV (15%) in HSE06-D3(BJ), 0.43 eV (19%) in rev-vdW-DF2, 0.49 eV (21%) in RPBE. Of 8 differences over 0.3 eV between those cases, r²SCAN+rVV10 had the right sign in 8, and was off by 0.63 eV (39%) on average. Most of the references rest on desorption peaks with an assumed prefactor, and are uncertain by about 15%. The largest misses, on diamond, are each for one mechanism. RPBE has no dispersion term, so can put a state that dispersion binds, as it does a large adsorbed molecule, far too high. The methods' agreement is therefore also counted without it."], "members": [{"member": "Br* + H* → HBr(g), at facing atoms of two dimer rows (Ge–Br and Ge–H)", "note": "No saddle was found. Its own record lists a doubt. In one of its states a bare dimer is flat, and the methods disagree on what that costs.", "r²SCAN+rVV10": 2.0, "HSE06-D3(BJ)": 1.94, "rev-vdW-DF2": 1.48, "RPBE": 1.11}, {"member": "CH₃* + H* → CH₄(g), at facing atoms of two dimer rows (Ge–CH₃ and Ge–H)", "note": "Its own record lists a doubt. In one of its states a bare dimer is flat, and the methods disagree on what that costs.", "r²SCAN+rVV10": 2.21, "HSE06-D3(BJ)": 2.37, "rev-vdW-DF2": 1.97, "RPBE": 2.16}, {"member": "Cl* + H* → HCl(g), at facing atoms of two dimer rows (Ge–Cl and Ge–H)", "note": "Its own record lists a doubt.", "r²SCAN+rVV10": 1.81, "HSE06-D3(BJ)": 1.7, "rev-vdW-DF2": 1.3, "RPBE": 1.12}, {"member": "F* + H* → HF(g), at facing atoms of two dimer rows (Ge–F and Ge–H)", "note": "Its own record lists a doubt.", "r²SCAN+rVV10": 1.89, "HSE06-D3(BJ)": 1.91, "rev-vdW-DF2": 1.36, "RPBE": 1.49}, {"member": "H* + H* → H₂(g), at facing atoms of two dimer rows (Ge–H and Ge–H)", "note": "Its own record lists a doubt. In one of its states a bare dimer is flat, and the methods disagree on what that costs.", "r²SCAN+rVV10": 1.97, "HSE06-D3(BJ)": 2.03, "rev-vdW-DF2": 1.64, "RPBE": 1.72}, {"member": "I* + H* → HI(g), at facing atoms of two dimer rows (Ge–I and Ge–H)", "note": "No saddle was found. Its own record lists a doubt.", "r²SCAN+rVV10": 2.14, "HSE06-D3(BJ)": 2.14, "rev-vdW-DF2": 1.61, "RPBE": 1.2}], "agreement": {"margin": 0.03, "all methods but RPBE": {"on_each_member's_sign": {"agree": 6, "disagree": 0}, "on_each_pair's_order": {"agree": 12, "disagree": 0, "too_close_to_tell": 3}}, "all methods": {"on_each_member's_sign": {"agree": 6, "disagree": 0}, "on_each_pair's_order": {"agree": 10, "disagree": 3, "too_close_to_tell": 2}}, "HSE06-D3(BJ) against r²SCAN+rVV10": {"on_each_member's_sign": {"agree": 6, "disagree": 0}, "on_each_pair's_order": {"agree": 13, "disagree": 0, "too_close_to_tell": 2}, "mean_difference": 0.0117, "mean_absolute_difference_as_percent_of_the_mean_size": 3.4, "mean_absolute_difference_in_changes_between_members_as_percent_of_their_mean_size": 62.2}, "rev-vdW-DF2 against r²SCAN+rVV10": {"on_each_member's_sign": {"agree": 6, "disagree": 0}, "on_each_pair's_order": {"agree": 13, "disagree": 0, "too_close_to_tell": 2}, "mean_difference": -0.443, "mean_absolute_difference_as_percent_of_the_mean_size": 22.1, "mean_absolute_difference_in_changes_between_members_as_percent_of_their_mean_size": 74.1}, "RPBE against r²SCAN+rVV10": {"on_each_member's_sign": {"agree": 6, "disagree": 0}, "on_each_pair's_order": {"agree": 10, "disagree": 3, "too_close_to_tell": 2}, "mean_difference": -0.537, "mean_absolute_difference_as_percent_of_the_mean_size": 26.8, "mean_absolute_difference_in_changes_between_members_as_percent_of_their_mean_size": 239.6}}}, {"quantity": "the reaction energy, in eV", "methods_and_checks": ["Plane-wave PAW DFT on slabs in the DFT code, with no zero-point terms. A learned potential proposed the structures, r²SCAN+rVV10 converged them, and any other method is a single point on those. This sort of step missed our check against measurements. Against 6 measured barriers to the desorption of H₂ from Si, Ge and diamond, and of HCl and HBr from Ge, with zero-point terms added and the lowest of our mechanisms for each, r²SCAN+rVV10 was off by 0.33 eV on average (15% of their mean size), and too high in 4. On the same structures the error was 0.34 eV (15%) in HSE06-D3(BJ), 0.43 eV (19%) in rev-vdW-DF2, 0.49 eV (21%) in RPBE. Of 8 differences over 0.3 eV between those cases, r²SCAN+rVV10 had the right sign in 8, and was off by 0.63 eV (39%) on average. Most of the references rest on desorption peaks with an assumed prefactor, and are uncertain by about 15%. The largest misses, on diamond, are each for one mechanism. RPBE has no dispersion term, so can put a state that dispersion binds, as it does a large adsorbed molecule, far too high. The methods' agreement is therefore also counted without it."], "members": [{"member": "Br* + H* → HBr(g), at facing atoms of two dimer rows (Ge–Br and Ge–H)", "note": "Its own record lists a doubt. In one of its states a bare dimer is flat, and the methods disagree on what that costs.", "r²SCAN+rVV10": 2.0, "HSE06-D3(BJ)": 1.94, "rev-vdW-DF2": 1.48, "RPBE": 1.11}, {"member": "CH₃* + H* → CH₄(g), at facing atoms of two dimer rows (Ge–CH₃ and Ge–H)", "note": "Its own record lists a doubt. In one of its states a bare dimer is flat, and the methods disagree on what that costs.", "r²SCAN+rVV10": 0.81, "HSE06-D3(BJ)": 0.73, "rev-vdW-DF2": 0.3, "RPBE": -0.05}, {"member": "Cl* + H* → HCl(g), at facing atoms of two dimer rows (Ge–Cl and Ge–H)", "note": "Its own record lists a doubt.", "r²SCAN+rVV10": 1.81, "HSE06-D3(BJ)": 1.7, "rev-vdW-DF2": 1.3, "RPBE": 0.96}, {"member": "F* + H* → HF(g), at facing atoms of two dimer rows (Ge–F and Ge–H)", "note": "Its own record lists a doubt.", "r²SCAN+rVV10": 1.49, "HSE06-D3(BJ)": 1.23, "rev-vdW-DF2": 0.95, "RPBE": 0.72}, {"member": "H* + H* → H₂(g), at facing atoms of two dimer rows (Ge–H and Ge–H)", "note": "Its own record lists a doubt. In one of its states a bare dimer is flat, and the methods disagree on what that costs.", "r²SCAN+rVV10": 1.16, "HSE06-D3(BJ)": 1.07, "rev-vdW-DF2": 0.6, "RPBE": 0.44}, {"member": "I* + H* → HI(g), at facing atoms of two dimer rows (Ge–I and Ge–H)", "note": "Its own record lists a doubt.", "r²SCAN+rVV10": 2.14, "HSE06-D3(BJ)": 2.14, "rev-vdW-DF2": 1.61, "RPBE": 1.2}], "agreement": {"margin": 0.03, "all methods but RPBE": {"on_each_member's_sign": {"agree": 6, "disagree": 0}, "on_each_pair's_order": {"agree": 15, "disagree": 0}}, "all methods": {"on_each_member's_sign": {"agree": 5, "disagree": 1}, "on_each_pair's_order": {"agree": 15, "disagree": 0}}, "HSE06-D3(BJ) against r²SCAN+rVV10": {"on_each_member's_sign": {"agree": 6, "disagree": 0}, "on_each_pair's_order": {"agree": 15, "disagree": 0}, "mean_difference": -0.1, "mean_absolute_difference_as_percent_of_the_mean_size": 6.4, "mean_absolute_difference_in_changes_between_members_as_percent_of_their_mean_size": 15.4}, "rev-vdW-DF2 against r²SCAN+rVV10": {"on_each_member's_sign": {"agree": 6, "disagree": 0}, "on_each_pair's_order": {"agree": 15, "disagree": 0}, "mean_difference": -0.528, "mean_absolute_difference_as_percent_of_the_mean_size": 33.7, "mean_absolute_difference_in_changes_between_members_as_percent_of_their_mean_size": 3.7}, "RPBE against r²SCAN+rVV10": {"on_each_member's_sign": {"agree": 5, "disagree": 1}, "on_each_pair's_order": {"agree": 15, "disagree": 0}, "mean_difference": -0.838, "mean_absolute_difference_as_percent_of_the_mean_size": 53.5, "mean_absolute_difference_in_changes_between_members_as_percent_of_their_mean_size": 15.5}}}]}